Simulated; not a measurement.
{"formula": "ZrNbMo", "space_group": "Imma", "property": "optical response and colour of a metal", "method": {"name": "r²SCAN", "program": "dft", "known_error": "In our tests on 21 metals, its reflectance near 633 nm missed the measured one by 4 percentage points in the median, but by 19 to 28 in copper, TiN and AuAl₂, and in an earlier test by 38 in VN."}, "notes": ["The spectrum is that of independent particles, without local fields or spin–orbit coupling. The free electrons' damping isn't calculated, but taken as 0.1 eV. The transitions between bands are smeared by 0.1 eV, and their lifetimes, which would smooth peaks and dips, are left out.", "A reflectance is a flat surface's at normal incidence, and the colour is that of its mirror reflection in daylight. They and ε are means over polarisations. The film is free-standing and has that mean ε, and the sunlight is AM1.5G. The sphere is far smaller than the wavelength, and a value for a range is a mean over photon energy.", "The lowest plasmon is taken as the first energy at which ε₁ rises through zero with an ε₂ under 2, or under 5 if that zero is sharp. The strongest peak of energy loss can lie far higher. Over 8 eV ε₁ often grazes zero, so the plasmon can be many eV wide, and another zero could have counted. Its energy hasn't been tested against measurement."], "structure": {"cell": {"a": 5.361, "b": 5.581, "c": 7.688}, "sites": [["Zr", "4e", 0, 0.25, 0.6237], ["Nb", "4a", 0, 0, 0], ["Mo", "4c", 0.25, 0.25, 0.25]], "relaxed_in": "r²SCAN", "starting_structure": "a calculated one from the Alexandria database"}, "values": {"unscreened_plasma_energy_of_free_electrons_eV": 4.57, "least_unscreened_plasma_energy_over_polarisations_eV": 4.29, "polarisation_of_plasmon_and_onset": "along a", "lowest_plasmon_eV": 10.26, "interband_onset_eV": null, "reflectance_percent": {"450 nm": 61, "550 nm": 65, "633 nm": 64, "650 nm": 64}, "permittivity_at_633_nm": {"ε1": -1.4, "ε2": 39}, "interband_ε2": {"0.5 eV": 89, "0.75 eV": 56, "1 eV": 41, "1.25 eV": 38, "1.5 eV": 39, "2 eV": 38, "3 eV": 20, "5 eV": 13}, "plasmonic_quality_−ε1/ε2_at_633_nm": 0.04, "colour_CIELAB": {"L*": 84, "a*": -2, "b*": 3, "C*": 4}, "sunlight_absorbed_by_an_opaque_piece_percent": 35, "daylight_through_a_10_nm_film_percent": 12, "width_of_hyperbolic_range_eV": 0.0, "absorption_of_a_small_sphere_in_water_um2_per_um3": {"400 to 700 nm": 10, "700 to 1350 nm": 3.5}, "mean_interband_ε2_from_800_to_2500_nm": 49}, "ground_state": {"method": "r²SCAN", "program": "dft", "energy_above_hull_meV_per_atom": 16, "magnetic_order": "none"}, "notes_on_the_results": {"notes": ["The free electrons' plasma energy is 4.57 eV (5.0 along a, 4.3 along b and 4.3 along c). The plasmon is given for light polarised along a, where the crystal conducts best. That polarisation's ε₁ first rises through zero at 1.22 eV, but with an ε₂ of 40 that is too damped to count as a plasmon. The lowest zero that is sharp, or has little loss, is the plasmon at 10.26 eV.", "For light polarised along a, the ε₂ of the transitions between bands is already over 1 at 0.3 eV, the lowest energy that is looked at, so no onset is given. A clear window, in which it stays under 1 just above the plasmon, is looked for only where the plasmon lies under 5 eV.", "At 633 nm, by axis, ε is −2.5 + 39i along a, −2.1 + 37i along b and 0.33 + 40i along c.", "The absorption of a small sphere of it in water has no strong, clear peak between 0.5 and 5 eV, but rises to 42 μm² per μm³ by 5 eV. The sphere's plasmon needs ε₁ near −3.5 and a small ε₂.", "From 1.67 eV to 1.96 eV, ε₁ is negative for one polarisation and positive for another, and that is the widest of several such stretches. But to count as hyperbolic it has to be larger in size than ε₂ in both, and no such range is 0.05 eV wide. Within that stretch it comes nearest at 1.92 eV, where ε is −1.6 + 39i along a, −1.4 + 37i along b and 1.8 + 40i along c."]}, "run_times": {"this_property": ["r²SCAN single point with independent-particle optics (6 atoms, 8×8×8 k-mesh, 105 bands, k·p interpolation between the k-points): 87 s on 4 vCPUs (AMD EPYC)."]}}